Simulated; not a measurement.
{"formula": "BaPd2P2", "space_group": "P4/mmm", "property": "phonon-limited electrical resistivity", "method": {"name": "Harmonic phonons and their coupling to the electrons by linear response in r²SCAN, without spin–orbit coupling, and then the Boltzmann equation, whose result our own script scales to the converged plasma energy", "program": "dft", "known_error": "In our tests it gave 0.35 to 1.6 times the measured resistivities of 37 compounds, and typically 0.85 times."}, "notes": ["The mesh of phonons stands for a supercell 11 Å wide. The electrons' smearing of 0.4 eV, with which the phonons were calculated, can hide a weak charge-density wave. For the sums over the Fermi surface, the phonons and their coupling were interpolated onto a much denser mesh.", "The resistivity that is given without an axis is the inverse of the conductivity's mean over directions, the mean free path is a mean too, and the plasma energy a root mean square.", "In our tests on 20 superconductors, λ in r²SCAN was typically 1.5 times the value inferred from experiment."], "caution": "The crystal's structure or ground state is in some doubt; see the notes after the results.", "values": {"resistivity_300K_microohm_cm": 17, "resistivity_by_axis_300K_microohm_cm": {"a": 14, "c": 36}, "resistivity_rise_300K_percent_per_K": 0.37, "resistivity_77K_microohm_cm": 2.8, "resistivity_of_8nm_wire_along_best_of_three_axes_300K_microohm_cm": 28, "current_weighted_mean_free_path_300K_nm": 13, "drude_lifetime_300K_fs": 14, "electronic_thermal_conductivity_by_wiedemann_franz_300K_W_per_m_K": 42, "plasma_energy_eV": 4.5, "plasma_energy_by_axis_eV": {"a": 4.9, "c": 3.5}, "root_mean_square_fermi_speed_1e6_m_per_s": 0.9, "states_of_both_spins_at_fermi_level_per_eV_per_atom": 0.2, "electron_phonon_coupling_lambda": 0.33, "transport_electron_phonon_coupling": 0.31, "phonon_energy_below_which_half_of_the_transport_coupling_lies_meV": 12, "phonon_energy_below_which_half_of_the_resistivity_at_77K_lies_meV": 10}, "structure": {"cell": {"a": 4.277, "c": 5.727}, "sites": [["Ba", "1a", 0, 0, 0], ["Pd", "2e", 0, 0.5, 0.5], ["P", "2h", 0.5, 0.5, 0.2931]], "relaxed_in": "r²SCAN", "starting_structure": "a calculated one from the Materials Project"}, "ground_state": {"method": "r²SCAN", "program": "dft", "energy_above_hull_meV_per_atom": 0, "magnetic_order": "none"}, "notes_on_the_results": {"notes": ["In μΩ cm, the resistivity is 1207 times the transport coupling, λ_tr, over the square of the plasma energy in eV, times 0.94 for how fully 300 K excites the phonons, and times 0.99 for the rest: the current favours the states that scatter least, and the bands change within kT of the Fermi level. The rise with temperature and the value at 77 K are by Ziman's formula, which at 77 K lay 10 to 80% above the full Boltzmann equation in our tests.", "The wire is a square one along a, the best of three directions at right angles, whose walls scatter every electron diffusely. Wires in other directions may differ: in our two tests on cubic metals, they gave up to 7% more in NiAl, and about twice as much in ReO₃.", "The mean free path isn't scaled to the converged plasma energy, and its convergence with the mesh for the Fermi surface wasn't checked. With an eighth of the points on the mesh for the Fermi surface, the resistivity comes out within 1%, and changes by up to 5% along single directions, and the wire's differs by 2%. That is usually mostly the coarser mesh's own error, and no error bar. The full mesh's density of states is within 3% of the converged one. The phonons' own mesh wasn't refined. At q = (0.5, 0, 0), q = (0.5, 0, 0.5), q = (0.5, 0.5, 0) and q = (0.5, 0.5, 0.5) in the reciprocal axes of the cell that is given, where a distortion would double the primitive cell, the phonons are merely interpolated, so an instability there could be missed.", "The remaining notes are on the crystal's structure and ground state.", "Learned potentials relaxed some other structures of this formula and put them higher, and DFT didn't calculate them, so one may still be lower."]}, "run_times": {"this_property": ["r²SCAN single point, 2 runs (5 atoms): 8 s (96 k-points) and 14 s (768 k-points) on 4 vCPUs (AMD EPYC).", "r²SCAN relaxation (5 atoms, 360 k-points, 3 steps): 13 s on 4 vCPUs (AMD EPYC).", "r²SCAN DFPT electron–phonon coupling with its ground state, Boltzmann resistivity and Eliashberg equations (5 atoms, 486 k-points, 18-point q-mesh, 9,216-point fine k- and q-mesh): 19 min on 60 vCPUs (Intel Xeon).", "Together these used 19 vCPU-hours."]}}